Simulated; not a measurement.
{"formula": "TaNi3S4", "space_group": "P-43m", "property": "optical response and colour of a metal", "method": {"name": "r²SCAN", "program": "dft", "known_error": "In our tests on 21 metals, its reflectance near 633 nm missed the measured one by 4 percentage points in the median, but by 19 to 28 in copper, TiN and AuAl₂, and in an earlier test by 38 in VN."}, "notes": ["The spectrum is that of independent particles, without local fields or spin–orbit coupling. The free electrons' damping isn't calculated, but taken as 0.1 eV. The transitions between bands are smeared by 0.1 eV, and their lifetimes, which would smooth peaks and dips, are left out.", "A reflectance is a flat surface's at normal incidence, and the colour is that of its mirror reflection in daylight. They and ε are means over polarisations. The film is free-standing and has that mean ε, and the sunlight is AM1.5G. The sphere is far smaller than the wavelength, and a value for a range is a mean over photon energy. The dip is the lowest clear local minimum from 390 to 750 nm, and its place is only rough.", "These are the figures of the magnetic order that is given, and can change much with that order. The plasma energy and colour can be far off if the moments are false.", "The lowest plasmon is taken as the first energy at which ε₁ rises through zero with an ε₂ under 2, or under 5 if that zero is sharp. The strongest peak of energy loss can lie far higher. Over 8 eV ε₁ often grazes zero, so the plasmon can be many eV wide, and another zero could have counted. Its energy hasn't been tested against measurement.", "The remaining notes are on the crystal's structure and ground state.", "Without a U, r²SCAN can turn an insulating sulfide or selenide with moments into a metal, as r²SCAN did GaV₄S₈ in our tests, though most such metals had no gap in HSE06 either.", "r²SCAN can give a metal moments that are too large, or that the real one lacks, and can choose the wrong order."], "values": {"unscreened_plasma_energy_of_free_electrons_eV": 1.3, "lowest_plasmon_eV": 19.82, "interband_onset_eV": null, "reflectance_percent": {"450 nm": 29, "550 nm": 16, "633 nm": 16, "650 nm": 19}, "permittivity_at_633_nm": {"ε1": 2.8, "ε2": 3.2}, "dip_in_reflectance": {"wavelength_nm": 580, "reflectance_percent": 12}, "interband_ε2": {"0.5 eV": 20, "0.75 eV": 17, "1 eV": 14, "1.25 eV": 4.9, "1.5 eV": 5.5, "2 eV": 2.7, "3 eV": 7.1, "5 eV": 3.7}, "colour_CIELAB": {"L*": 48, "a*": 2, "b*": -20, "C*": 20}, "sunlight_absorbed_by_an_opaque_piece_percent": 70, "daylight_through_a_10_nm_film_percent": 82, "absorption_of_a_small_sphere_in_water_um2_per_um3": {"400 to 700 nm": 7.2, "700 to 1350 nm": 12}, "mean_interband_ε2_from_800_to_2500_nm": 12}, "structure": {"cell": {"a": 5.349}, "sites": [["Ni", "3c", 0, 0.5, 0.5], ["Ta", "1b", 0.5, 0.5, 0.5], ["S", "4e", 0.2513, 0.2513, 0.2513]], "relaxed_in": "r²SCAN", "starting_structure": "a calculated one from the Alexandria database"}, "ground_state": {"method": "r²SCAN", "program": "dft", "energy_above_hull_meV_per_atom": 104, "magnetic_order": "ferromagnetic"}, "notes_on_the_results": {"notes": ["The mean ε₁ first rises through zero at 0.37 eV, but with an ε₂ of 19 that is too damped to count as a plasmon. The lowest zero that is sharp, or has little loss, is the plasmon at 19.82 eV.", "Up to 8 eV, the mean ε₂ of the transitions between bands has local peaks of 12 at 3.8 eV and 8.9 at 6.8 eV. It is already over 1 at 0.3 eV, the lowest energy that is looked at, so no onset is given. But it falls under 1 higher up. Counting only energies below 5 eV, it stays there longest from 2.17 eV, and that stretch ends at 2.38 eV. A clear window, in which it stays under 1 just above the plasmon, is looked for only where the plasmon lies under 5 eV.", "Between 0.5 and 5 eV, a small sphere of it in water absorbs with its most prominent peak at 4.80 eV, where its cross-section for each volume is 64 μm² per μm³ and ε is 0.49 + 4.3i. The sphere's plasmon needs ε₁ near −3.5 and a small ε₂."]}, "run_times": {"this_property": ["r²SCAN single point with independent-particle optics (8 atoms, 256 k-points, 112 bands, k·p interpolation between the k-points, spin-polarised): 53 s on 4 vCPUs (Intel Xeon)."]}}